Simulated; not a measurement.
{"formula": "Ti4ZnC2S", "space_group": "P-6m2", "property": "Bader charges", "method": {"name": "r²SCAN, with Bader's analysis of the density", "program": "our DFT code", "known_error": "In our tests on over 100 crystals, our DFT code's and VASP's mean charges of an element differed by 0.01 e in the median, and by about 0.3 e at most, in perchlorates, where our DFT code's match a calculation with all the electrons."}, "notes": ["Sites are numbered by element in the order of the structure's list, and are given only where an element's atoms differ by 0.05 e or more.", "A Bader charge is not an oxidation state: in a salt it's usually smaller, and in an alloy it also counts how the atoms share the space.", "Our own script averages the atoms' charges, and gives any maximum of the density on a bond between two like atoms of a non-metal or metalloid to those atoms.", "Electrons between the atoms, as in an electride, count as an atom's unless the density has a maximum there."], "structure": {"cell": {"a": 3.126, "c": 12.418}, "sites": [["Ti", "2g", 0, 0, 0.3625], ["Ti", "2h", "1/3", "2/3", 0.18], ["Zn", "1a", 0, 0, 0], ["C", "2i", "2/3", "1/3", 0.2688], ["S", "1d", "1/3", "2/3", 0.5]], "relaxed_in": "r²SCAN", "starting_structure": "a calculated one from the Open Quantum Materials Database"}, "values": {"mean_charges_e": {"Ti": 1.57, "Zn": -0.88, "C": -2.06, "S": -1.29}, "charges_of_unlike_sites_e": {"Ti1": 1.65, "Ti2": 1.5}, "mean_basin_volumes_Å3": {"Ti": 9.4, "Zn": 22.4, "C": 13.4, "S": 18.3}}, "ground_state": {"method": "r²SCAN", "program": "our DFT code", "energy_above_hull_meV_per_atom": 40, "magnetic_order": "none"}, "run_times": {"this_property": ["Our DFT code, r²SCAN single point with Bader charges (8 atoms, 1,024 k-points): 22 s on 4 vCPUs (AMD EPYC)."]}}